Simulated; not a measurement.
{"formula": "CdMn2O4", "space_group": "I4_1/amd", "property": "lattice thermal conductivity", "of": {"temperature_K": 600}, "method": {"name": "the phonons' Boltzmann equation with three-phonon, four-phonon and isotope scattering but none by spins, and wave-like tunnelling between branches, on forces from r²SCAN+U", "program": "The DFT code, phono3py 4.13 and FourPhonon 1.3, with our own scripts for the force constants", "known_error": "In our test of r²SCAN near 300 K on 7 crystals with such strongly damped phonons, it was typically a factor of 1.4 from the measured value, and mostly too low. None of those was a metal or a magnet, or held hydrogen."}, "notes": ["The crystal is taken as perfectly ordered, and any mixing of its elements on one kind of site, as in a solid solution, would usually lower the conductivity, and greatly if their masses differ widely.", "The conductivity is a mean over directions, for the perfect lattice as it is at 0 K, whether or not that survives to this temperature.", "The force constants were fitted to the forces in 72 randomly displaced supercells, with Born charges found by perturbation theory with PBEsol+U, on the crystal as relaxed in that, with a U of 3.9 eV on Mn.", "The strongest bonds set the cubic forces' share, which says little of a loosely held atom.", "The carriers' medians are weighted by the heat that each mode carries, and that of the free path needn't be the product of the other two. These medians follow whichever modes still carry the heat, so more scattering can raise them.", "The carriers' speed along a direction is only its part that way, and the figures that name no direction are of the mean.", "Branches are counted from the lowest at each wavevector.", "The phonons' mesh has 490 wavevectors, and a listed mode's share of the heat is that of all its equivalent wavevectors together. The modes nearest Γ also stand for the longer waves that the mesh misses, so their shares, and those of the lowest frequencies, depend on the mesh.", "Tunnelling between branches is in the conductivity, and is left out of the shares of the heat and of the medians.", "The heat capacity and the diffusivity too are the vibrations' alone.", "Wavevectors q are in the reciprocal axes of the conventional cell.", "The remaining notes are on the crystal's structure and ground state.", "In our tests on oxides, the gap in r²SCAN with a U missed measured ones by 0.5 eV on average, and was about as often too wide as too narrow.", "r²SCAN+U can choose the wrong magnetic order, or give one to a crystal that really has none."], "caution": "Some of these results are doubtful; see the notes after them.", "structure": {"origin_choice": 2, "cell": {"a": 5.837, "c": 9.866}, "sites": [["Cd", "4a", 0, 0.75, 0.125], ["Mn", "8d", 0, 0, 0.5], ["O", "16h", 0, 0.0335, 0.2656]], "relaxed_in": "r²SCAN+U (U = 1.7 eV on Mn)", "starting_structure": "a calculated one from the Materials Project"}, "values": {"conductivity_W_per_m_K": 4.5, "conductivity_by_axis_W_per_m_K": {"a": 5.4, "b": 5.4, "c": 2.6}, "isotopically_pure_conductivity_W_per_m_K": 4.5, "conductivity_in_100_nm_grains_W_per_m_K": 3.8, "conductivity_by_axis_within_one_100_nm_grain_W_per_m_K": {"a": 4.7, "b": 4.7, "c": 2.0}, "frequency_below_which_heat_is_carried_in_100_nm_grains_cm-1": {"50%": 89, "90%": 403}, "percent_of_heat_by_the_lowest_three_branches_in_100_nm_grains": 52, "lattice_thermal_diffusivity_mm2_per_s": 1.4, "isochoric_heat_capacity_MJ_per_m3_K": 3.22, "heat_carriers": {"median_free_path_nm": 11, "median_speed_km_per_s": 2.8, "median_lifetime_ps": 4.7, "percent_of_heat_capacity_that_carries_half_the_heat": 1.9}, "heat_carriers_along_the_best_direction": {"median_speed_km_per_s": 2.3, "median_lifetime_ps": 3.3, "percent_of_heat_capacity_that_carries_half_the_heat": 1.3}, "heat_carriers_along_the_worst_direction": {"median_speed_km_per_s": 2.3, "median_lifetime_ps": 8.1, "percent_of_heat_capacity_that_carries_half_the_heat": 0.31}, "frequency_below_which_heat_is_carried_cm-1": {"50%": 70, "90%": 335}, "percent_of_heat_by_frequency_cm-1": {"0 to 100": 60, "100 to 200": 14, "200 to 300": 14, "300 to 400": 4, "400 to 500": 3, "500 to 600": 4, "over 600": 1}, "percent_of_heat_by_branch": {"1": 20, "2": 25, "3": 14, "4": 1, "5": 1, "6": 1, "7 to 42": 38}, "modes_that_carry_the_most_heat": [{"branch": 3, "at": "q = (1/7, 0, 0)", "equivalent_wavevectors": 4, "frequency_cm-1": 50, "speed_km_per_s": 5.4, "lifetime_ps": 12, "percent_of_heat": 3.6}, {"branch": 3, "at": "q = (1/7, 0, 1/5)", "equivalent_wavevectors": 8, "frequency_cm-1": 61, "speed_km_per_s": 5.1, "lifetime_ps": 6.9, "percent_of_heat": 3.0}, {"branch": 1, "at": "q = (1/7, 0, 1/5)", "equivalent_wavevectors": 8, "frequency_cm-1": 23, "speed_km_per_s": 2.6, "lifetime_ps": 26, "percent_of_heat": 2.9}, {"branch": 2, "at": "q = (2/7, 1/7, 1/5)", "equivalent_wavevectors": 16, "frequency_cm-1": 58, "speed_km_per_s": 3.3, "lifetime_ps": 9.8, "percent_of_heat": 2.7}, {"branch": 2, "at": "q = (1/7, 1/7, 1/5)", "equivalent_wavevectors": 8, "frequency_cm-1": 47, "speed_km_per_s": 3.1, "lifetime_ps": 17, "percent_of_heat": 2.6}, {"branch": 2, "at": "q = (2/7, 1/7, 0)", "equivalent_wavevectors": 8, "frequency_cm-1": 53, "speed_km_per_s": 3.8, "lifetime_ps": 11, "percent_of_heat": 2.1}, {"branch": 2, "at": "q = (1/7, 0, 0)", "equivalent_wavevectors": 4, "frequency_cm-1": 23, "speed_km_per_s": 2.8, "lifetime_ps": 21, "percent_of_heat": 1.8}, {"branch": 2, "at": "q = (1/7, 1/7, 0)", "equivalent_wavevectors": 4, "frequency_cm-1": 42, "speed_km_per_s": 3.2, "lifetime_ps": 19, "percent_of_heat": 1.7}], "heat_capacity_weighted_anharmonic_linewidth_percent_of_frequency": 4.2, "cubic_forces_at_classical_thermal_displacements_percent_of_harmonic": 24, "four_phonon_percent_of_heat_carrying_phonons_scattering": 12, "tunnelling_percent_of_conductivity": 15}, "ground_state": {"method": "r²SCAN+U", "program": "dft", "energy_above_hull_meV_per_atom": 0, "magnetic_order": "antiferromagnetic"}, "notes_on_the_results": {"notes": ["The forces are those of the antiferromagnetic state that was calculated, at 0 K. Its spins or orbitals then have less symmetry than the crystal, so the fit averages the force constants over their domains, and misses the harmonic forces by 1.0%. Heat that the spins carry is left out, and so is their scattering of phonons. That scattering would lower the lattice's part, above all where the spins are disordered. In our test at 300 K, MnF₂, MnO and MnTe, and NiO and Fe₂O₃ with a U, came out at 0.7 to 1.4 times their measured conductivities, but Cr₂O₃ at 3.4 times.", "The conductivity would be 12% higher without four-phonon scattering, and unchanged in the relaxation-time approximation.", "Our own correction for the longest sound waves, which phono3py's mesh samples poorly, gives 8% of the conductivity.", "The grains' walls are taken to scatter every phonon. The conductivity in grains includes 0.66 W/(m K) of tunnelling, which was calculated again with the walls' scattering added to the modes' widths. The values by axis within one grain include tunnelling.", "Tunnelling isn't calculated again for the mean values without four-phonon scattering and with one isotope of each element, but is held at 0.66 W/(m K).", "By the fitted force constants, the lowest optical mode at Γ is 102 cm⁻¹, moving the atoms mostly perpendicular to c, with 43% of its kinetic energy on Mn, 36% on Cd and 21% on O; and the lowest mode of the waves that double the cell, at q = (1/2, 0, 1/2), is 64 cm⁻¹, with 48% of its kinetic energy on Cd, 34% on Mn and 18% on O. A mode can be low because its atoms are heavy, so these shares needn't show which atom is held most loosely.", "At 600 K its phonons are strongly damped. Heat then also shifts their frequencies, which is left out, and can change the value by a third or more.", "A separate calculation of its harmonic spectrum, by frozen waves, found no imaginary mode at its own wavevectors.", "The remaining notes are on the crystal's structure and ground state.", "Learned potentials relaxed some other structures of this formula and put them higher, and DFT didn't calculate them, so one may still be lower.", "In its magnetic order, a distortion strains the crystal by up to 0.6%, which is averaged out in the structure that is given."]}, "run_times": {"this_property": ["Drawing of randomly displaced supercells: 1 s on 4 vCPUs (AMD EPYC).", "r²SCAN+U single point, 76 runs (spin-polarised): from 19 s (42 atoms, 12 k-points) to 68 s (70 atoms, 16 k-points) on 16 vCPUs (AMD EPYC), summing to 45 min.", "PBEsol+U single point, 4 runs (14 atoms, spin-polarised): from 8 s (32 k-points, light settings) to 19 s (4×4×4 k-mesh) on 4 vCPUs (AMD EPYC), summing to 54 s.", "PBEsol+U single point (14 atoms, 245 k-points, spin-polarised): 12 s on 16 vCPUs (AMD EPYC).", "PBEsol+U search for the lowest filling of the orbitals, 2 runs (14 atoms, 16 k-points, spin-polarised, light settings): 6 to 11 s each on 4 vCPUs (AMD EPYC).", "PBEsol+U relaxation (14 atoms, 4×4×4 k-mesh, spin-polarised, 5 steps): 10 s on 16 vCPUs (AMD EPYC).", "PBEsol+U single point with band energies, 3 runs (14 atoms, 245 k-points, spin-polarised): from 17 s (bands at 60 k-points) to 20 s (bands at 84 k-points) on 16 vCPUs (AMD EPYC), summing to 55 s.", "PBEsol+U DFPT permittivity and Born charges with their ground state (14 atoms, 128 k-points, further k-points of its own for the field's response, spin-polarised): 62 s on 16 vCPUs (AMD EPYC).", "phono3py and FourPhonon, phonon Boltzmann transport with three-phonon scattering and randomly sampled four-phonon processes, after a fit of force constants to given forces (14 atoms, 490 three-phonon q-points): 3.0 min on 16 vCPUs (AMD EPYC).", "Together these used 14 vCPU-hours."]}}